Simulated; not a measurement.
{"formula": "MgPtIn", "space_group": "P-62m", "property": "Bader charges", "method": {"name": "r²SCAN, with Bader's analysis of the density", "program": "our DFT code", "known_error": "In our tests on over 100 crystals, our DFT code's and VASP's mean charges of an element differed by 0.01 e in the median, and by about 0.3 e at most, in perchlorates, where our DFT code's match a calculation with all the electrons."}, "notes": ["Sites are numbered by element in the order of the structure's list, and are given only where an element's atoms differ by 0.05 e or more.", "A Bader charge is not an oxidation state: in a salt it's usually smaller, and in an alloy it also counts how the atoms share the space.", "Our own script averages the atoms' charges, and gives any maximum of the density on a bond between two like atoms of a non-metal or metalloid to those atoms.", "Electrons between the atoms, as in an electride, count as an atom's unless the density has a maximum there.", "The values leave out spin–orbit coupling."], "caution": "The crystal's structure or ground state is in some doubt; see the notes after the results.", "structure": {"cell": {"a": 7.254, "c": 3.699}, "sites": [["Mg", "3f", 0.2631, 0, 0], ["Pt", "1b", 0, 0, 0.5], ["Pt", "2c", "1/3", "2/3", 0], ["In", "3g", 0.6101, 0, 0.5]], "relaxed_in": "r²SCAN", "starting_structure": "a calculated one from the Alexandria database"}, "values": {"mean_charges_e": {"Mg": 1.59, "Pt": -1.99, "In": 0.4}, "charges_of_unlike_sites_e": {"Pt1": -2.52, "Pt2": -1.72}, "mean_basin_volumes_Å3": {"Mg": 5.8, "Pt": 29.9, "In": 20.5}}, "ground_state": {"method": "r²SCAN", "program": "our DFT code", "energy_above_hull_meV_per_atom": 51, "magnetic_order": "none"}, "notes_on_the_results": {"notes": ["The remaining notes are on the crystal's structure and ground state.", "Another structure of this formula, one from Alexandria in space group F-43m, lies 38 meV per atom below the crystal."]}, "run_times": {"this_property": ["Our DFT code, r²SCAN single point with Bader charges (9 atoms, 637 k-points): 43 s on 4 vCPUs (Intel Xeon)."]}}